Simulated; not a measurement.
{"formula": "NdAlGe", "space_group": "I4_1md", "property": "relaxed structure and ground state", "method": {"name": "r²SCAN+rVV10", "program": "our DFT code", "in_general": "The crystal is relaxed with density functional theory in our DFT code, a plane-wave PAW code, using r²SCAN+rVV10, with spin. That is r²SCAN, a meta-GGA functional, with the nonlocal rVV10 term for dispersion forces. DFT starts from a learned potential's guess (PET-MAD or PET-OMat) where that lies near the starting structure, and from the starting structure too where the guess goes far. A few collinear magnetic orders are tried wherever a moment survives, and the relaxation keeps the starting symmetry unless such an order lowers it. All this is at 0 K, for perfectly ordered crystals, without zero-point energy, spin–orbit coupling or a Hubbard U.", "caveats": ["Holding 4f in the core leaves false steps in formation energy. Beyond La's own error against measurement, our sesquioxides in plain r²SCAN are bound too weakly by 0.4 eV for each Pr, 0.25 for Nd and 0.1 for Sm, and too strongly by up to 0.1 for Tb to Er and 0.2 for Tm.", "The steps are smaller in alloys. The energy above competing phases mostly cancels these steps. A frozen 4f shell overstates the lanthanides' contraction. In our r²SCAN tests against measured cells, insulators' volumes were typically 2% too large with Pr or Nd and 1 to 2% too small with Dy to Tm, against 0.5% too large with Y, La or Lu.", "Our PAW files hold the 4f electrons of Nd in the core, as those of a trivalent ion, so its 4f moments and levels are left out unless a method treats that shell by name."]}, "notes": ["Nd is calculated as trivalent, with its 4f electrons held in the core, so their moment and levels are left out. Its PAW file is pslibrary's, regenerated by Quantum ESPRESSO 7.5's atomic code with an added f projector that was set by agreement with VASP.", "Holding 4f in the core leaves false steps in formation energy. Beyond La's own error against measurement, our sesquioxides in plain r²SCAN are bound too weakly by 0.4 eV for each Pr, 0.25 for Nd and 0.1 for Sm, and too strongly by up to 0.1 for Tb to Er and 0.2 for Tm. Gd's and Lu's, with 4f in the valence, are 0.15 and 0.2 too weak on that scale. The steps are smaller in alloys. The energy above competing phases mostly cancels these steps. A frozen 4f shell overstates the lanthanides' contraction. In our r²SCAN tests against measured cells, insulators' volumes were typically 2% too large with Pr or Nd and 1 to 2% too small with Dy to Tm, against 0.5% too large with Y, La or Lu."], "values": {"volume_Å3_per_atom": 22.04, "density_g_per_cm3": 6.13, "formation_energy_eV_per_atom": -0.795, "band_gap_eV": 0.0, "magnetic_order_without_4f_moments": "none"}, "structure": {"cell": {"a": 4.25, "c": 14.639}, "sites": [["Nd", "4a", 0, 0, 0], ["Al", "4a", 0, 0, 0.4159], ["Ge", "4a", 0, 0, 0.5821]], "relaxed_in": "r²SCAN+rVV10", "starting_structure": "a calculated one from the Materials Project", "before_relaxation": {"space_group": "I4_1md", "cell": {"a": 4.268, "c": 14.655}, "sites": [["Nd", "4a", 0, 0, 0], ["Al", "4a", 0, 0, 0.416], ["Ge", "4a", 0, 0, 0.5821]]}}, "notes_on_the_results": {"notes": ["Relaxed NdAlGe: space group I4_1md, 6 atoms in the primitive cell, 22.04 Å³ per atom, 6.13 g/cm³", "Neighbours: Nd has 6 Al (2 at 3.23 and 4 at 3.25 Å) and 6 Ge (4 at 3.24 and 2 at 3.25 Å). Al has 3 Ge (1 at 2.43 and 2 at 2.45 Å) and 6 Nd (2 at 3.23 and 4 at 3.25 Å). Ge has 3 Al (1 at 2.43 and 2 at 2.45 Å) and 6 Nd (4 at 3.24 and 2 at 3.25 Å).", "Formation energy: −0.795 eV per atom, from double hcp Nd (space group P6_3/mmc), fcc Al (space group Fm-3m) and Ge (space group Fd-3m).", "Magnetism: no moments. No lower state came from starting with parallel spins. Nd's 4f moment is left out, since its 4f electrons are held in the core.", "Band gap (r²SCAN+rVV10): none, as the valence and conduction bands overlap, by at least 0.23 eV. The density of states at the Fermi level, averaged over about 0.1 eV, is 0.05 per eV per atom."]}, "run_times": {"this_calculation": ["Our DFT code, r²SCAN+rVV10 single point, 5 runs (6 atoms): from 6 s (243 k-points, light settings) to 12 s (800 k-points) on 4 vCPUs (AMD EPYC), summing to 46 s.", "Our DFT code, r²SCAN+rVV10 relaxation, 2 runs (6 atoms): 9 s (147 k-points, 5 steps) and 10 s (288 k-points, 4 steps) on 4 vCPUs (AMD EPYC).", "Our DFT code, r²SCAN+rVV10 single point with band energies, 2 runs (6 atoms, 400 k-points): 9 s (bands at 547 k-points) and 24 s (bands at 172 k-points) on 16 vCPUs.", "Our DFT code, r²SCAN+rVV10 single point with band energies, 2 runs (6 atoms, 400 k-points): 8 s (bands at 33 k-points) and 9 s (bands at 50 k-points) on 4 vCPUs (AMD EPYC).", "Together these used 14 vCPU-minutes."]}}